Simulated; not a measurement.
{"material": "Ni₂Ge on c-BN(001)", "family": "contacts to nitride semiconductors", "design": {"semiconductor": "c-BN", "face": "(001)", "contact": "Ni2Ge"}, "name": "Ni₂Ge on c-BN(001)", "semiconductor": "c-BN", "semiconductor_face": "(001)", "contact": "Ni2Ge", "contact_structure": "Co₂Si type", "contact_space_group": "Pnma", "spin": "none, so any magnetic order is left out", "terminating_element": null, "segregated_element": null, "method": "Periodic cells of alternating semiconductor and contact, each with two interfaces and its own orientation of the contact, which takes the strain. The learned potential PET-MAD chose each cell's endings and arrangement. Our DFT code then relaxed all but the semiconductor's middle in r²SCAN (PAW, 480 eV). A barrier joins r²SCAN's Fermi level to the bulk's HSE06 band edges through the electrostatic potential in that middle, with spin–orbit coupling in the valence edge. It and the interface energy are means of the cell's two interfaces. The interface energy is against the bulk semiconductor and the strained contact, whose strain energy is the learned potential's, at the chemical potentials given, which are in the middle of any range that is left free, and against the pure element for any added atoms. That with no reservoir has each cell at the potentials that favour it least, of those that the two crystals allow. A relaxation has settled once its forces are under 0.12 eV/Å and the next step promises under 0.03 eV, or once they are under 0.35 eV/Å and two steps have gained under 0.03 eV.", "check_against_measurements": {"summary": "This method failed its comparison with measurements on such contacts. Against published electron barriers of 13 contacts on GaN and AlN, it was 1.16 eV off (root mean square), though studies of n-type and p-type layers differ by more than that among themselves. Within one study, the difference between two contacts was 1.00 eV off, which is worse than the 0.42 eV of predicting none. AlGaN₂, BN, most compounds and interface energies are unchecked. That comparison came before the search was made to favour stoichiometric faces, and a rerun of most of its cases was still worse than predicting none. The calculated gaps of GaN and AlN are 3.15 and 5.61 eV, against a measured 3.43 (Liu et al., MRS Proceedings) and 6.02 (Physical Review B 82, 075208, 2010). So these values are this method's, and aren't known to be a real contact's.", "properties": {}}, "notes": ["with one cell, the barrier is that of the arrangement found, and another search could give a different one", "every interface is clean and at 0 K; the search lets the outer 3 to 4 Å of each crystal mix, which for a reactive metal can take up most or all of the contact, as that may be only 11 Å thick", "the search is short and can miss the lowest arrangement, and the barriers have no image lowering or band bending", "the k-mesh is shifted to leave out the zone's centre, so states at a band's very edge aren't sampled; a negative barrier means that the Fermi level lies in the band, and its size is rough", "VASP supplied the band edges' small steps from the k-mesh to the true extrema, and the spin–orbit shift", "in choosing the cells, any more or less N than a stoichiometric face has was priced at whichever end of the semiconductor's range of chemical potentials favours it least"], "electron_barrier_eV": 3.29, "hole_barrier_eV": 2.49, "hse06_band_gap_eV": 5.78, "interface_energy_J_per_m2": 4.81, "interface_energy_with_no_reservoir_J_per_m2": 4.84, "values_are": "means over the cells", "cells_without_a_result": 0, "barrier_standard_error_eV": 0.32, "barrier_standard_error_is": "from the difference between a cell's two interfaces", "chemical_potentials_against_the_elements_eV": {"B": -1.32, "N": -1.32, "Ni": -0.19, "Ge": -0.39}, "cells": [{"contact_face": "(001)", "contact_strains_percent": [1.2, 0.2], "area_angstrom2": 39.2, "formula": "B52Ge16N52Ni33", "electron_barrier_eV": 3.29, "hole_barrier_eV": 2.49, "interface_energy_J_per_m2": 4.81, "rough_electron_barriers_at_the_semiconductors_upper_and_lower_faces_from_the_field_in_its_middle_eV": [3.61, 2.97], "k_mesh": [6, 4, 1], "largest_force_eV_per_angstrom": 0.302, "relaxation_settled": true, "thickest_mixed_layer_angstrom": 0.3, "contact_atoms": 49, "contact_atoms_over_3.6_angstrom_from_the_semiconductors": 31, "structure_from_the_learned_potential": {"lattice_angstrom": [[5.11, 0.0, 0.0], [0.0, 7.665, 0.0], [1.07, -2.677, 31.009]], "species": ["Ge", "Ge", "Ni", "Ni", "Ni", "Ge", "Ni", "Ge", "Ni", "Ni", "Ni", "N", "N", "N", "B", "B", "B", "B", "B", "B", "N", "N", "N", "N", "N", "N", "B", "B", "B", "B", "B", "B", "N", "N", "N", "N", "N", "N", "B", "B", "B", "B", "B", "B", "N", "N", "N", "N", "N", "N", "B", "B", "B", "B", "B", "B", "N", "N", "N", "N", "N", "N", "B", "B", "B", "B", "B", "B", "N", "N", "N", "N", "N", "N", "B", "B", "B", "B", "B", "B", "N", "N", "N", "N", "N", "N", "B", "B", "B", "B", "B", "B", "N", "N", "N", "N", "N", "N", "B", "B", "B", "B", "B", "B", "N", "N", "N", "N", "N", "N", "B", "B", "B", "B", "Ni", "Ni", "N", "Ni", "Ge", "Ge", "Ni", "Ni", "Ni", "Ge", "Ge", "Ni", "Ni", "Ni", "Ni", "Ge", "Ge", "Ni", "Ni", "Ni", "Ni", "Ge", "Ge", "Ni", "Ni", "Ni", "Ni", "Ge", "Ge", "Ni", "Ni", "Ni", "Ni", "Ge", "Ge", "Ni", "Ni", "Ni", "Ni"], "cartesian_positions_angstrom": [[1.854, 3.35, -11.385], [2.038, 7.275, -11.094], [4.594, 3.312, -11.042], [4.784, 7.262, -10.969], [1.374, 5.208, -10.072], [4.145, 5.249, -9.964], [1.281, 1.61, -9.87], [4.045, 1.496, -9.71], [2.842, 3.359, -9.107], [1.22, 7.199, -8.676], [3.767, 7.236, -8.657], [1.297, 2.515, -8.142], [1.264, 5.348, -8.112], [3.81, 5.21, -8.063], [5.109, 5.147, -7.276], [2.526, 5.176, -7.263], [2.526, 7.628, -7.168], [-0.005, 7.632, -7.169], [2.379, 2.541, -7.162], [0.262, 2.566, -7.143], [5.104, 3.826, -6.356], [5.108, 1.285, -6.355], [2.575, 1.271, -6.338], [2.54, 3.835, -6.339], [5.096, 6.392, -6.262], [2.546, 6.393, -6.25], [3.825, 3.834, -5.431], [3.838, 1.289, -5.415], [1.277, 3.843, -5.402], [1.29, 1.271, -5.39], [1.269, 6.39, -5.382], [3.827, 6.389, -5.382], [3.836, 2.56, -4.522], [1.279, 2.556, -4.515], [3.83, 5.103, -4.51], [1.277, 0.009, -4.504], [3.834, 0.016, -4.508], [1.27, 5.105, -4.504], [2.557, 0.004, -3.599], [2.559, 2.556, -3.607], [2.556, 5.107, -3.602], [5.109, 0.005, -3.599], [5.11, 2.555, -3.606], [5.103, 5.106, -3.6], [2.555, 1.278, -2.71], [2.555, 3.832, -2.71], [2.555, 6.387, -2.71], [5.11, 1.278, -2.71], [5.11, 3.832, -2.71], [5.11, 6.387, -2.71], [3.832, 6.387, -1.807], [3.832, 1.278, -1.807], [3.832, 3.832, -1.807], [1.278, 6.387, -1.807], [1.278, 1.278, -1.807], [1.278, 3.832, -1.807], [3.832, 7.665, -0.903], [3.832, 2.555, -0.903], [3.832, 5.11, -0.903], [1.278, 7.665, -0.903], [1.278, 2.555, -0.903], [1.278, 5.11, -0.903], [0.0, 5.11, 0.0], [0.0, 0.0, 0.0], [0.0, 2.555, 0.0], [2.555, 5.11, 0.0], [2.555, 0.0, 0.0], [2.555, 2.555, 0.0], [0.0, 6.387, 0.903], [0.0, 1.278, 0.903], [0.0, 3.832, 0.903], [2.555, 6.387, 0.903], [2.555, 1.278, 0.903], [2.555, 3.832, 0.903], [1.278, 3.832, 1.807], [1.278, 6.387, 1.807], [1.278, 1.278, 1.807], [3.832, 3.832, 1.807], [3.832, 6.387, 1.807], [3.832, 1.278, 1.807], [1.278, 5.11, 2.71], [1.278, 7.665, 2.71], [1.278, 2.555, 2.71], [3.832, 5.11, 2.71], [3.832, 7.665, 2.71], [3.832, 2.555, 2.71], [2.559, 2.55, 3.614], [2.556, 5.123, 3.608], [2.561, -0.001, 3.618], [-0.001, 2.552, 3.602], [-0.003, 5.119, 3.609], [-0.002, -0.007, 3.61], [5.099, 3.829, 4.495], [0.005, 1.274, 4.5], [2.561, 3.84, 4.509], [2.56, 6.396, 4.519], [5.094, 6.388, 4.516], [2.576, 1.269, 4.525], [1.272, 3.863, 5.359], [1.279, 1.247, 5.385], [1.298, 6.384, 5.4], [3.83, 3.877, 5.419], [3.869, 1.252, 5.443], [3.79, 6.386, 5.486], [1.2, 5.118, 6.228], [1.293, 2.52, 6.273], [1.234, 0.003, 6.274], [3.876, 2.566, 6.346], [3.823, 5.105, 6.375], [3.892, 0.019, 6.395], [2.562, 2.571, 7.1], [0.056, 7.428, 7.101], [0.077, 2.796, 7.12], [5.11, 5.112, 7.176], [2.295, 4.701, 7.697], [2.43, 0.248, 7.749], [0.316, 3.91, 8.008], [0.549, 6.549, 8.819], [2.617, 2.511, 9.112], [3.316, 6.354, 9.207], [5.005, 2.75, 9.427], [3.372, 0.722, 10.252], [3.111, 4.406, 10.304], [0.609, 0.701, 10.357], [0.472, 4.635, 10.627], [1.785, 6.503, 11.201], [1.666, 2.601, 11.355], [4.302, 6.411, 11.725], [4.252, 2.624, 11.851], [2.974, 0.682, 12.559], [2.979, 4.537, 12.618], [0.586, 0.675, 12.812], [0.6, 4.525, 12.96], [2.33, 6.449, 13.786], [2.352, 2.6, 13.799], [-0.026, 6.455, 14.101], [0.004, 2.58, 14.126], [3.812, 0.681, 14.852], [3.811, 4.525, 14.912], [1.263, 0.687, 15.359], [1.256, 4.516, 15.417], [2.535, 6.414, 16.148], [2.55, 2.622, 16.151], [4.901, 6.421, 16.449], [4.901, 2.614, 16.479], [3.161, 0.677, 17.31], [3.106, 4.53, 17.461], [0.41, 0.675, 17.636], [0.402, 4.527, 17.711], [1.708, 6.458, 18.514], [1.664, 2.574, 18.456], [4.251, 6.422, 18.932], [4.176, 2.646, 18.919]]}, "structure_relaxed_in_r2scan": {"lattice_angstrom": [[5.11, 0.0, 0.0], [0.0, 7.665, 0.0], [1.024, -2.67, 31.009]], "species": ["Ge", "Ge", "Ni", "Ni", "Ni", "Ge", "Ni", "Ge", "Ni", "Ni", "Ni", "N", "N", "N", "B", "B", "B", "B", "B", "B", "N", "N", "N", "N", "N", "N", "B", "B", "B", "B", "B", "B", "N", "N", "N", "N", "N", "N", "B", "B", "B", "B", "B", "B", "N", "N", "N", "N", "N", "N", "B", "B", "B", "B", "B", "B", "N", "N", "N", "N", "N", "N", "B", "B", "B", "B", "B", "B", "N", "N", "N", "N", "N", "N", "B", "B", "B", "B", "B", "B", "N", "N", "N", "N", "N", "N", "B", "B", "B", "B", "B", "B", "N", "N", "N", "N", "N", "N", "B", "B", "B", "B", "B", "B", "N", "N", "N", "N", "N", "N", "B", "B", "B", "B", "Ni", "Ni", "N", "Ni", "Ge", "Ge", "Ni", "Ni", "Ni", "Ge", "Ge", "Ni", "Ni", "Ni", "Ni", "Ge", "Ge", "Ni", "Ni", "Ni", "Ni", "Ge", "Ge", "Ni", "Ni", "Ni", "Ni", "Ge", "Ge", "Ni", "Ni", "Ni", "Ni", "Ge", "Ge", "Ni", "Ni", "Ni", "Ni"], "cartesian_positions_angstrom": [[1.885, 3.312, -11.4], [2.069, 7.232, -11.111], [4.628, 3.285, -11.029], [4.825, 7.261, -10.948], [1.379, 5.15, -10.082], [4.142, 5.233, -9.979], [1.27, 1.602, -9.842], [4.019, 1.487, -9.701], [2.853, 3.353, -9.074], [1.228, 7.193, -8.713], [3.785, 7.216, -8.677], [1.287, 2.506, -8.147], [1.276, 5.354, -8.132], [3.818, 5.195, -8.073], [5.123, 5.152, -7.284], [2.531, 5.178, -7.272], [2.533, 7.618, -7.19], [-0.01, 7.621, -7.191], [2.406, 2.542, -7.178], [0.24, 2.569, -7.158], [5.119, 3.83, -6.362], [5.11, 1.274, -6.361], [2.571, 1.262, -6.345], [2.54, 3.835, -6.335], [5.1, 6.39, -6.268], [2.549, 6.392, -6.258], [3.83, 3.831, -5.445], [3.836, 1.288, -5.423], [1.285, 3.85, -5.41], [1.285, 1.275, -5.398], [1.272, 6.386, -5.384], [3.83, 6.387, -5.386], [3.835, 2.562, -4.525], [1.276, 2.563, -4.52], [3.834, 5.097, -4.514], [1.277, 0.013, -4.502], [3.837, 0.017, -4.504], [1.269, 5.101, -4.498], [2.558, 0.004, -3.606], [2.556, 2.556, -3.616], [2.558, 5.105, -3.612], [5.11, 0.005, -3.604], [5.108, 2.556, -3.614], [5.103, 5.104, -3.606], [2.555, 1.278, -2.71], [2.555, 3.832, -2.71], [2.555, 6.387, -2.71], [5.11, 1.278, -2.71], [5.11, 3.832, -2.71], [5.11, 6.387, -2.71], [3.832, 6.387, -1.807], [3.832, 1.278, -1.807], [3.832, 3.832, -1.807], [1.278, 6.387, -1.807], [1.278, 1.278, -1.807], [1.278, 3.832, -1.807], [3.832, 7.665, -0.903], [3.832, 2.555, -0.903], [3.832, 5.11, -0.903], [1.278, 7.665, -0.903], [1.278, 2.555, -0.903], [1.278, 5.11, -0.903], [0.0, 5.11, 0.0], [0.0, 0.0, 0.0], [0.0, 2.555, 0.0], [2.555, 5.11, 0.0], [2.555, 0.0, 0.0], [2.555, 2.555, 0.0], [0.0, 6.387, 0.903], [0.0, 1.278, 0.903], [0.0, 3.832, 0.903], [2.555, 6.387, 0.903], [2.555, 1.278, 0.903], [2.555, 3.832, 0.903], [1.278, 3.832, 1.807], [1.278, 6.387, 1.807], [1.278, 1.278, 1.807], [3.832, 3.832, 1.807], [3.832, 6.387, 1.807], [3.832, 1.278, 1.807], [1.278, 5.11, 2.71], [1.278, 7.665, 2.71], [1.278, 2.555, 2.71], [3.832, 5.11, 2.71], [3.832, 7.665, 2.71], [3.832, 2.555, 2.71], [2.562, 2.552, 3.62], [2.56, 5.116, 3.616], [2.563, 0.005, 3.621], [-0.007, 2.549, 3.606], [-0.007, 5.125, 3.614], [-0.006, -0.007, 3.614], [5.094, 3.831, 4.488], [-0.0, 1.273, 4.507], [2.558, 3.837, 4.518], [2.563, 6.398, 4.522], [5.096, 6.395, 4.521], [2.574, 1.272, 4.533], [1.26, 3.86, 5.361], [1.276, 1.243, 5.395], [1.299, 6.378, 5.412], [3.832, 3.877, 5.427], [3.866, 1.251, 5.458], [3.792, 6.385, 5.496], [1.201, 5.106, 6.225], [1.293, 2.519, 6.268], [1.229, -0.005, 6.285], [3.873, 2.572, 6.338], [3.828, 5.106, 6.382], [3.894, 0.021, 6.408], [2.562, 2.587, 7.092], [0.06, 7.424, 7.114], [0.083, 2.784, 7.129], [5.116, 5.132, 7.196], [2.294, 4.687, 7.683], [2.407, 0.258, 7.774], [0.343, 3.894, 8.01], [0.529, 6.574, 8.839], [2.663, 2.496, 9.118], [3.296, 6.338, 9.195], [5.049, 2.695, 9.419], [3.467, 0.703, 10.254], [3.169, 4.399, 10.311], [0.685, 0.689, 10.389], [0.499, 4.608, 10.63], [1.821, 6.471, 11.217], [1.731, 2.587, 11.341], [4.362, 6.382, 11.765], [4.32, 2.614, 11.884], [3.021, 0.668, 12.544], [3.017, 4.527, 12.612], [0.638, 0.663, 12.833], [0.655, 4.517, 12.98], [2.387, 6.44, 13.797], [2.424, 2.586, 13.8], [0.041, 6.445, 14.113], [0.082, 2.569, 14.144], [3.879, 0.672, 14.824], [3.882, 4.517, 14.877], [1.331, 0.683, 15.412], [1.318, 4.494, 15.483], [2.604, 6.396, 16.137], [2.624, 2.61, 16.147], [4.961, 6.417, 16.447], [4.955, 2.603, 16.482], [3.194, 0.656, 17.307], [3.151, 4.515, 17.456], [0.428, 0.66, 17.657], [0.413, 4.523, 17.729], [1.734, 6.436, 18.457], [1.673, 2.575, 18.408], [4.262, 6.397, 18.962], [4.178, 2.606, 18.929]]}}], "run_times": ["structure search with the learned potential PET-MAD (153 atoms): 1,332 s on 16 vCPUs (AMD EPYC).", "r²SCAN relaxation in our DFT code (153 atoms): 474 s on 16 vCPUs (Intel Xeon).", "r²SCAN single point in our DFT code (153 atoms): 722 s on 16 vCPUs (AMD EPYC)."]}